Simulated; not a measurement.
{"fragment": "CH3CHO", "formula": "C2H4O", "face": "NiAl(100)", "about": "Part of a network of reactions for the thermal atomic layer deposition of NiAl on itself. The slab was cut from the crystal at rev-vdW-DF2's lattice (a = 2.881 Å), and is 8.6 Å thick, with its lowest 57% of atoms held and Al outermost. In rev-vdW-DF2 its surface energy is 26% above that of the lowest face that was tried, (110), at chemical potentials midway between those of the film's equilibria with its two neighbouring solids. In rev-vdW-DF2's tests of this slab with Cl, CO and an adatom, a finer k-mesh than the energies' moved an energy of adsorption by up to 0.02 eV (1.4%), a wider cell (where the site was the same) by 0.007 eV (0.4%), and more held layers by 0.03 eV (1.9%), where the percentages are of those energies' mean size.", "method": "Plane-wave PAW DFT. rev-vdW-DF2 made the structures and vibrations, from starts that learned potentials proposed, and r²SCAN+rVV10, optB88-vdW and RPBE are single points on those structures. optB88-vdW is close kin to rev-vdW-DF2, so their agreement shows little, and RPBE has no dispersion, so it binds large fragments too weakly. A star marks what is adsorbed. Each fragment is alone in its cell on a clean face, where a film that grows is crowded and rough. Energies are electronic, with no zero-point energy unless they say so. The slab is Al48Ni36, with its lowest 48 atoms held, in a cell of 1.00 nm² by 25 Å, with a dipole correction. Its k-mesh is 2×2 shifted for structures and 3×3 shifted for energies, which are extrapolated from a Gaussian smearing of 0.2 eV. Each energy had a search for lower electronic states. rev-vdW-DF2's also tested for a magnet, and the other methods have spin only where it found one. Free molecules and solids were relaxed in rev-vdW-DF2 too, in cells and meshes of their own, and each method has one cutoff for them and the slab. Atoms count as bonded within 1.22 times the sum of their covalent radii plus 0.1 Å, and hollows of different stacking aren't told apart. Wavenumbers are with the slab held still, so by the reduced mass the stretch of a bond to one of its atoms is too low, by up to about half where that atom is much the lighter.", "search": "The learned potential PET-MAD relaxed 112 starts, which were made by docking it at random sites. It then tried 64 changes to the lowest. Another learned potential relaxed 144 more starts. DFT relaxed 4 of the proposed structures.", "known_errors": ["Against 9 binding energies of H, O and small molecules on Ru, Rh and Ir, derived from measurements, the mean absolute error was 0.33 eV (29% of the mean size) in rev-vdW-DF2, 0.49 (43%) in r²SCAN+rVV10, 0.33 (29%) in optB88-vdW and 0.29 (25%) in RPBE. In rev-vdW-DF2, all of them were too strong. RPBE's error is mostly that of NH₃ and two alkanes, which it binds too weakly or not at all. In rev-vdW-DF2, 7 differences between them of over 0.2 eV (0.61 on average) were 25% off, and 100% had the right sign. So rev-vdW-DF2 missed our pass mark (0.2 eV and 25%, with differences under 50% off and 85% right in sign). Trends between faces are barely tested. No measured case had a halogen, a precursor or a large ligand, or was on Mo or a compound.", "A random 75 early fragments were searched again, about three times as hard and from another seed. In rev-vdW-DF2 that found a state over 0.1 eV lower (3% of a mean formation energy) in 6 of them, by at most 0.8 eV. The larger ones among them had had about 50 to 65 starts on PET-MAD, where later ones have 112."], "adsorption_energy_eV": {"reaction": "CH3CHO(g) → CH3CHO*", "rev-vdW-DF2": -2.47, "r²SCAN+rVV10": -2.68, "optB88-vdW": -2.59, "RPBE": -1.64, "range": "1.04 eV, 44% of their mean size (0.21 eV without RPBE)", "signs": "agree"}, "formation_energy_eV": {"reaction": "2 CH4(g) + H2O(g) → CH3CHO* + 3 H2(g)", "rev-vdW-DF2": 0.08, "r²SCAN+rVV10": 0.19, "optB88-vdW": -0.1, "RPBE": 1.07, "range": "1.17 eV, 325% of their mean size (0.29 eV without RPBE)", "signs": "differ"}, "desorption": {"about": "Whole, by detailed balance with an ideal gas, assuming that every collision sticks with no barrier, on 15 sites a nm². It may react sooner. The adsorbate's atoms vibrate harmonically on a rigid slab, with imaginary modes and those under 50 cm⁻¹ raised to that, which understates the entropy of what is loosely bound.", "°C": [200, 300, 400], "rev-vdW-DF2_zero_point_change_on_adsorbing_eV": 0.05, "free_energy_of_adsorption_at_10_Pa_eV": {"rev-vdW-DF2": [-1.09, -0.81, -0.54], "r²SCAN+rVV10": [-1.3, -1.02, -0.75], "optB88-vdW": [-1.21, -0.93, -0.65], "RPBE": [-0.26, 0.02, 0.3]}, "log10_rate_constant_per_s": {"rev-vdW-DF2": [-7.5, -3.1, 0.0], "r²SCAN+rVV10": [-9.8, -4.9, -1.6], "optB88-vdW": [-8.8, -4.1, -0.9], "RPBE": [1.3, 4.2, 6.2], "range": [11.1, 9.1, 7.8], "range_without_RPBE": [2.3, 1.8, 1.6]}}, "in_rev-vdW-DF2": {"bonded": "C to 1 Al; O to 2 Al", "bonds_to_the_slab_Å": {"C5–Al(s)": [2.11], "O7–Al(s)": [1.88, 1.96]}, "own_bonds_Å": {"C1–H2": 1.1, "C1–H3": 1.1, "C1–H4": 1.1, "C1–C5": 1.52, "C5–H6": 1.11, "C5–O7": 1.51}, "bader_charge_e": -1.64, "bader_charges_e": {"C1": 0.03, "H2": 0.0, "H3": 0.0, "H4": -0.02, "C5": -0.23, "H6": -0.03, "O7": -1.41}, "work_function_eV": {"clean": 4.22, "with_it": 3.97}, "largest_move_of_a_slab_atom_Å": 0.26, "wavenumbers_cm-1": "87 149 231 243 260 379 461 495 715 912 969 1069 1148 1266 1349 1418 1434 2851 2907 2968 2991", "poses_and_their_eV_above_it_on_the_structures_mesh": [["C to 1 Al; O to 2 Al", 0.0], ["C to 1 Al; O to 2 Al", 0.03], ["C to 1 Al; O to 1 Al", 0.12]], "structure_Å": "C1 0.00 0.00 2.99; H2 -0.27 0.72 3.78; H3 0.67 -0.76 3.42; H4 -0.92 -0.52 2.67; C5 0.69 0.68 1.82; H6 1.60 1.19 2.19; O7 -0.22 1.78 1.33; Al(s) 1.16 -0.47 0.12; Al(s) -1.26 1.04 -0.04; Al(s) 0.34 3.17 0.07"}, "run_times": ["a search for a fragment's poses with the learned potential PET-MAD (91 atoms): 425 s on 16 vCPUs (AMD EPYC).", "relaxations with a learned potential, and not DFT (91 atoms): 22 s on one shared H100.", "rev-vdW-DF2 relaxation of a slab, 5 runs (84 to 91 atoms): 51 to 197 s each on 16 vCPUs (AMD EPYC, Intel Xeon).", "rev-vdW-DF2 single point on a slab, with a search for lower electronic states, 3 runs (84 to 91 atoms): 25 to 516 s each on 16 vCPUs (AMD EPYC, Intel Xeon).", "r²SCAN+rVV10 single point on a slab, with a search for lower electronic states, 2 runs (84 to 91 atoms): 214 to 394 s each on 16 vCPUs (Intel Xeon).", "optB88-vdW single point on a slab, with a search for lower electronic states, 2 runs (84 to 91 atoms): 37 to 71 s each on 16 vCPUs (AMD EPYC, Intel Xeon).", "RPBE single point on a slab, with a search for lower electronic states, 2 runs (84 to 91 atoms): 58 to 113 s each on 16 vCPUs (Intel Xeon).", "rev-vdW-DF2 force constants of an adsorbate by finite differences in the DFT code, 2 runs (91 atoms): 366 to 724 s each on 16 vCPUs (Intel Xeon)."]}